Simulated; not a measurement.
{"formula": "MgCoCm2O6", "space_group": "P2_1/c", "property": "Bader charges", "method": {"name": "r²SCAN+U (U = 2.3 eV on Co), with Bader's analysis of the density", "program": "our DFT code", "known_error": "In our tests on over 100 crystals, our DFT code's and VASP's mean charges of an element differed by 0.01 e in the median, and by about 0.3 e at most, in perchlorates, where our DFT code's match a calculation with all the electrons."}, "notes": ["A Bader charge is not an oxidation state: in a salt it's usually smaller, and in an alloy it also counts how the atoms share the space.", "Our own script averages the atoms' charges, and gives any maximum of the density on a bond between two like atoms of a non-metal or metalloid to those atoms.", "The values leave out spin–orbit coupling.", "The remaining notes are on the crystal's structure and ground state.", "Nearly all the compounds of Cm from which the hull is built are copies of like elements' compounds, so a missing competing phase is likelier than usual.", "In our tests on oxides, the gap in r²SCAN with a U missed measured ones by 0.5 eV on average, and was about as often too wide as too narrow.", "With spin–orbit coupling a gap in r²SCAN+U is usually too narrow, so it needn't be nearer the real one than the gap without.", "r²SCAN+U can choose the wrong magnetic order, or give one to a crystal that really has none."], "caution": "The crystal's structure or ground state is in some doubt; see the notes after the results.", "values": {"mean_charges_e": {"Mg": 1.75, "Co": 1.68, "Cm": 2.13, "O": -1.28}, "mean_basin_volumes_Å3": {"Mg": 4.3, "Co": 6.5, "Cm": 16.0, "O": 11.5}}, "structure": {"cell": {"a": 5.371, "b": 5.479, "c": 9.315, "beta": 125.04}, "sites": [["Mg", "2a", 0, 0, 0], ["Co", "2d", 0.5, 0, 0.5], ["Cm", "4e", 0.2622, 0.049, 0.7499], ["O", "4e", 0.1782, 0.0204, 0.2607], ["O", "4e", 0.2644, 0.7008, 0.0429], ["O", "4e", 0.3458, 0.2211, 0.0451]], "relaxed_in": "r²SCAN+U (U = 2.3 eV on Co)", "starting_structure": "a guess, made by putting other elements into another crystal's structure, with its cell estimated from like compounds, by learned potentials and a fit to DFT's volumes"}, "ground_state": {"method": "r²SCAN+U", "program": "our DFT code", "energy_above_hull_meV_per_atom": 34, "magnetic_order": "antiferromagnetic", "kind_of_order_is_decided_in_this_method": false}, "notes_on_the_results": {"notes": ["The remaining notes are on the crystal's structure and ground state.", "One compound that might be among its lowest competing phases, Co₃Cm₄O₁₀ (structure by analogy, space group P2_1/c, with 68 atoms in its primitive cell), went uncalculated, so the energy above the hull may be too low.", "The magnetic order is undecided, since the lowest states are too close to rank with confidence."]}, "run_times": {"this_property": ["Our DFT code, r²SCAN+U single point with Bader charges (20 atoms, 200 k-points, spin-polarised): 2.9 min on 16 vCPUs (Intel Xeon)."]}}